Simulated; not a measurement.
{"formula": "SrMnHf2N4", "space_group": "Cmcm", "property": "electric field gradients and quadrupole couplings", "method": {"name": "r²SCAN", "program": "dft", "known_error": "In our tests on 74 crystals, none a known magnet or with a U, 83 quadrupole couplings lay typically 10% from the measured ones, but small ones can be far off, and in four salts with nearly degenerate d orbitals Fe's Mössbauer splittings were mostly 1.6 to 3 times too large."}, "notes": ["The gradients are for atoms at rest. Vzz is the tensor's principal value of largest size. A coupling is the size of eQVzz/h, for the isotope's tabulated quadrupole moment Q (Stone, IAEA, INDC(NDS)-0833, 2021). A site's number counts its element's sites in the structure's order.", "Spin–orbit coupling is left out, which can move the gradients at and beside Hf. In our tests it moved some heavy elements' by next to nothing, and Bi's in Bi₂Se₃ by over half.", "The gradients are those of the magnetic state, whose order, uneven filling of the orbitals or slight distortion can give a site a gradient or an asymmetry that the structure's symmetry forbids. Where it makes a site's atoms differ, the largest is given. An NQR line leaves out the hyperfine field of that order, which would split it.", "The remaining notes are on the crystal's structure and ground state.", "r²SCAN can give a metal moments that are too large, or that the real one lacks, and can choose the wrong order."], "caution": "Some of these results are doubtful; see the notes after them.", "values": {"sites": {"Sr": {"Vzz_1e21_V_per_m2": -5.85, "asymmetry": 0.19, "isotope": "87Sr", "quadrupole_coupling_size_MHz": 43.2, "highest_NQR_line_MHz": 7.17}, "Mn": {"Vzz_1e21_V_per_m2": 2.56, "asymmetry": 0.8, "Vzz_axis": "along b", "isotope": "55Mn", "quadrupole_coupling_size_MHz": 20.4, "highest_NQR_line_MHz": 5.59}, "Hf": {"Vzz_1e21_V_per_m2": 7.52, "asymmetry": 0.16, "isotope": "177Hf", "quadrupole_coupling_size_MHz": 613, "highest_NQR_line_MHz": 131}, "N1": {"Vzz_1e21_V_per_m2": -1.54, "asymmetry": 0.26, "isotope": "14N", "quadrupole_coupling_size_MHz": 0.762, "highest_NQR_line_MHz": 0.621}, "N2": {"Vzz_1e21_V_per_m2": 1.47, "asymmetry": 0.37, "isotope": "14N", "quadrupole_coupling_size_MHz": 0.727, "highest_NQR_line_MHz": 0.612}, "N3": {"Vzz_1e21_V_per_m2": 1.05, "asymmetry": 0.15, "isotope": "14N", "quadrupole_coupling_size_MHz": 0.52, "highest_NQR_line_MHz": 0.409}}}, "structure": {"cell": {"a": 3.28, "b": 11.161, "c": 11.417}, "sites": [["Sr", "4c", 0, 0.1007, 0.25], ["Mn", "4c", 0, 0.832, 0.25], ["Hf", "8f", 0, 0.3663, 0.0481], ["N", "4a", 0, 0, 0], ["N", "4c", 0, 0.4262, 0.25], ["N", "8f", 0, 0.259, 0.603]], "relaxed_in": "r²SCAN", "starting_structure": "a calculated one from the Alexandria database"}, "ground_state": {"method": "r²SCAN", "program": "dft", "energy_above_hull_meV_per_atom": 24, "magnetic_order": "antiferromagnetic"}, "notes_on_the_results": {"notes": ["By Löwdin's projections, Mn's d orbitals hold 5.48 electrons, and dxy + dx²−y² − (dxz + dyz)/2 − dz² is +0.02, with z along the axis of Vzz. These counts move charge from anions to cations, so they compare only between sites with like neighbours, and to about 0.03 electron. A positive imbalance makes Vzz more positive, but uneven p orbitals, which aren't counted, often outweigh it.", "At Sr, Hf, N1, N2 and N3, a coarser mesh of k-points may change the gradient by up to a quarter, or by 0.04 × 10²¹ V/m² where it is small.", "The remaining notes are on the crystal's structure and ground state.", "The ground state's bands, in r²SCAN, touch or overlap only slightly, and that functional can close a real gap."]}, "run_times": {"this_property": ["r²SCAN single point with electric field gradients, 2 runs (32 atoms, spin-polarised): 3.8 min (147 k-points) and 10 min (280 k-points) on 16 vCPUs (Intel Xeon).", "r²SCAN single point (32 atoms, 252 k-points, spin-polarised): 7.2 min on 16 vCPUs (Intel Xeon).", "Together these used 5.7 vCPU-hours."]}}